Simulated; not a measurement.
{"formula": "K3Na3Nb8O15(PO4)5", "space_group": "R32", "property": "relaxed structure and formation energy", "method": {"name": "r²SCAN", "program": "dft", "known_error": "On oxides and halides in our tests, it missed measured formation enthalpies by 0.07 eV per atom and volumes by 1% on average. Its competing phases and elements may have used any of our builds. Put on one zero, their energies agreed within 0.13 meV per atom in nine of ten, but about one magnetic run in fifty ended in another state."}, "notes": ["A learned potential took the relaxation's first steps, and DFT finished it. No distortion of lower symmetry was looked for, except any that an order of spins or orbitals brings, so the crystal may be unstable against one.", "The hull is built from a list of measured and predicted phases of these elements, in the same method. Most of those were relaxed by a learned potential and then loosely by DFT, which in a few left the potential's cell as it was.", "In our tests the cohesive energies of 22 transition metals missed by 0.4 eV per atom on average, and a compound carries its elements' errors in proportion.", "A label such as Nb1 counts that element's sites, in the structure's order.", "Our list of phases has no other structure of this formula, so none was compared.", "r²SCAN can choose the wrong magnetic order, or give one to a crystal that really has none."], "caution": "Some of these results are doubtful; see the notes after them.", "values": {"formation_energy_eV_per_atom": -2.735, "energy_above_hull_meV_per_atom": 0, "cohesive_energy_eV_per_atom": 5.95, "band_gap_eV": 0.09, "gap_is_direct": false, "least_direct_gap_eV": 0.11, "density_g_per_cm3": 3.84, "volume_Å3_per_atom": 13.18, "magnetic_order": "ferromagnetic", "kind_of_order_is_decided_in_this_method": false, "net_moment_μB_per_formula_unit": 1.0, "dimensions_of_bonding": 3, "is_polar": false, "nearest_neighbours_Å": {"P–O": 1.5, "Nb–O": 1.88, "Na–O": 2.34, "K–O": 2.82}, "neighbours": {"K": "13 O at 2.82 to 3.42 Å", "Na": "6 O (2 at 2.34, 2 at 2.49 and 2 at 2.59 Å)", "Nb1": "6 O (3 at 1.89 and 3 at 2.13 Å) [NbO₆ octahedron, uneven bonds, angles 81 to 100°]", "Nb2": "6 O at 1.88 to 2.10 Å [NbO₆ octahedron, uneven bonds, angles 84 to 95°]", "P1 and P2": "4 O at 1.50 to 1.55 Å", "O1": "1 P at 1.50 Å and 3 Na at 2.34 Å", "O2": "2 Nb at 1.92 Å (179° apart) and 3 K (1 at 3.19 and 2 at 3.21 Å)", "O3": "2 Nb at 1.89 and 2.01 Å (145° apart) and 2 K at 2.84 and 3.42 Å", "O4": "2 Nb at 1.88 and 1.97 Å (147° apart) and 1 K at 2.96 Å", "O5 and O6": "1 P at 1.54 Å, 1 Nb at 2.10 to 2.13 Å (P–O–Nb 129 to 132°) and 1 Na at 2.49 to 2.59 Å", "O7": "1 P at 1.55 Å, 1 Nb at 2.08 Å (P–O–Nb 150°) and 2 K at 2.82 and 2.94 Å"}, "shortest_distances_of_other_pairs_Å": {"Na–Na": 3.35, "K–P": 3.53, "Nb–Nb": 3.7, "K–Nb": 3.71}, "lowest_mixture_of_other_formulas": [{"formula": "K6Nb8O15(PO4)5", "space_group": "R32", "share_of_atoms": 0.5, "formation_energy_eV_per_atom": -2.727, "structure_is_by_analogy": true}, {"formula": "Na6Nb8O15(PO4)5", "space_group": "R32", "share_of_atoms": 0.5, "formation_energy_eV_per_atom": -2.698, "structure_is_from": "the Materials Project"}], "energy_above_that_mixture_meV_per_atom": -22}, "measured": ["Measured at an unlisted temperature: a = 8.961 Å and c = 30.204 Å (European Journal of Solid State Inorganic Chemistry 29, 1253, 1992; COD 1001536). The relaxed volume is 1.6% larger. In the measured cell, the relaxed fractional coordinates put every atom within 0.07 Å of its measured place.", "Measured: volume 12.97 Å³/atom (diffraction)."], "structure": {"cell": {"a": 9.008, "c": 30.384}, "sites": [["K", "9d", 0.5894, 0, 0], ["Na", "9e", 0.7851, 0, 0.5], ["Nb", "6c", 0, 0, 0.2345], ["Nb", "18f", 0.0058, 0.24, 0.0633], ["P", "6c", 0, 0, 0.4073], ["P", "9e", 0.4435, 0, 0.5], ["O", "6c", 0, 0, 0.4566], ["O", "9d", 0.2357, 0, 0], ["O", "18f", 0.0035, 0.1815, 0.2663], ["O", "18f", 0.0104, 0.8287, 0.9316], ["O", "18f", 0.0313, 0.2852, 0.1313], ["O", "18f", 0.0546, 0.856, 0.8117], ["O", "18f", 0.0495, 0.1773, 0.6122]], "relaxed_in": "r²SCAN", "before_relaxation": {"source": "a measured one from the Crystallography Open Database", "space_group": "R32", "cell": {"a": 8.961, "c": 30.204}, "sites": [["K", "9d", 0.5881, 0, 0], ["Na", "9e", 0.7863, 0, 0.5], ["Nb", "6c", 0, 0, 0.235], ["Nb", "18f", 0.0062, 0.2407, 0.0634], ["P", "6c", 0, 0, 0.4068], ["P", "9e", 0.4442, 0, 0.5], ["O", "6c", 0, 0, 0.4559], ["O", "9d", 0.2373, 0, 0], ["O", "18f", 0.0111, 0.1863, 0.2666], ["O", "18f", 0.0135, 0.8293, 0.9316], ["O", "18f", 0.0318, 0.2842, 0.1313], ["O", "18f", 0.0545, 0.8553, 0.8113], ["O", "18f", 0.057, 0.1798, 0.6129]]}}, "notes_on_the_results": {"notes": ["Through its 6 O, Na shares edges with 2 Na and 1 P, and corners with 4 Nb and 4 P. Through its 6 O, Nb1 shares corners with 3 Na, 3 Nb (Nb–O–Nb 145°) and 3 P. Through its 6 O, Nb2 shares corners with 1 Na, 4 Nb (Nb–O–Nb 145 to 179°) and 2 P. Through its 4 O, P1 shares corners with 3 Na and 3 Nb. Through its 4 O, P2 shares an edge with 1 Na, and corners with 2 Na and 4 Nb. That count leaves out K.", "The formation energy is relative to bcc K, bcc Na, bcc Nb, black P (measured enthalpies usually start from red P or else from white P, which lies higher) and O₂ molecules.", "The relaxed crystal is itself among the listed phases, one from the Materials Project, and the Materials Project or the COD lists a sample in its space group.", "The magnetic order is undecided, since no order with opposed spins was tried.", "The band gap is indirect, from a point near k = (0.32, 0.35, 0.5) to the zone-boundary point k = (0, 0.5, 1). At their nearest, the two edges' k-points lie 0.25 Å⁻¹ apart. Both edges of the gap belong to the majority spin. The least direct gap within one spin lies at a point near k = (0.22, 0.39, 1). Here k is in the reciprocal axes of the conventional cell.", "In r²SCAN, a gap as narrow as this crystal's is often half the real one, or less."]}, "run_times": {"relaxation_and_ground_state": ["The learned potential PET-MAD, first guess at the structure, which DFT may not use (54 atoms): 16 s on 4 vCPUs (AMD EPYC).", "r²SCAN single point, 6 runs (54 atoms): from 10 s (25 k-points, light settings) to 48 s (196 k-points) on 16 vCPUs (AMD EPYC), summing to 2.5 min.", "r²SCAN relaxation, 4 runs (54 atoms): from 22 s (4×4×4 k-mesh, 2 steps) to 53 s (36 k-points, spin-polarised, 8 steps) on 16 vCPUs (AMD EPYC), summing to 2.6 min.", "r²SCAN single point with band energies, 3 runs (54 atoms, 4×4×4 k-mesh, spin-polarised): from 46 s (bands at 8 k-points) to 92 s (bands at 40 k-points) on 16 vCPUs (AMD EPYC), summing to 3.5 min.", "Together these used 2.3 vCPU-hours."]}}